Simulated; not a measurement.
{"formula": "BaZn13", "space_group": "Fm-3c", "property": "relaxed structure and formation energy", "method": {"name": "r²SCAN", "program": "dft", "known_error": "On alloys and other crystals with few anions or none in our tests, it missed measured formation enthalpies by 0.05 eV per atom and volumes by 1.5% on average. Its competing phases and elements may have used one too. Put on one zero, their energies agreed within 0.13 meV per atom in nine of ten, but about one magnetic run in fifty ended in another state."}, "notes": ["A learned potential took the relaxation's first steps, and DFT finished it. No distortion of lower symmetry was looked for, except any that an order of spins or orbitals brings, so the crystal may be unstable against one.", "The hull is built from a list of measured and predicted phases of these elements, in the same method. Most of those were relaxed by a learned potential and then loosely by DFT, which in a few left the potential's cell as it was.", "The states at the Fermi level are averaged over about 0.1 eV.", "A label such as Zn1 counts that element's sites, in the structure's order.", "The formation energy is relative to bcc Ba and hcp Zn.", "Our list of phases has no other structure of this formula, so none was compared."], "structure": {"cell": {"a": 12.192}, "sites": [["Ba", "8a", 0.25, 0.25, 0.25], ["Zn", "8b", 0, 0, 0], ["Zn", "96i", 0, 0.1194, 0.1786]], "relaxed_in": "r²SCAN", "before_relaxation": {"source": "a calculated one from the Materials Project", "space_group": "Fm-3c", "cell": {"a": 12.211}, "sites": [["Ba", "8a", 0.25, 0.25, 0.25], ["Zn", "8b", 0, 0, 0], ["Zn", "96i", 0, 0.1196, 0.1786]]}}, "values": {"formation_energy_eV_per_atom": -0.216, "energy_above_hull_meV_per_atom": 0, "cohesive_energy_eV_per_atom": 1.73, "band_gap_eV": 0.0, "states_at_fermi_level_per_eV_per_atom": 0.15, "unenhanced_sommerfeld_coefficient_mJ_per_K2_per_mol_of_atoms": 0.36, "density_g_per_cm3": 7.24, "volume_Å3_per_atom": 16.18, "magnetic_order": "none", "dimensions_of_bonding": 3, "is_polar": false, "nearest_neighbours_Å": {"Zn–Zn": 2.57, "Ba–Zn": 3.55}, "neighbours": {"Ba": "24 Zn at 3.55 Å", "Zn1": "12 Zn at 2.62 Å [icosahedron]", "Zn2": "10 Zn at 2.57 to 2.91 Å and 2 Ba at 3.55 Å"}, "lowest_mixture_of_other_formulas": [{"formula": "BaZn11", "space_group": "I4_1/amd", "share_of_atoms": 0.857, "formation_energy_eV_per_atom": -0.193, "structure_is_by_analogy": true}, {"formula": "Zn", "share_of_atoms": 0.143}], "energy_above_that_mixture_meV_per_atom": -50}, "notes_on_the_results": {"notes": ["The relaxed crystal is itself among the listed phases, one from the Materials Project, and the Materials Project or the COD lists a sample in its space group.", "No lower state came from starting with parallel spins."]}, "run_times": {"relaxation_and_ground_state": ["r²SCAN single point, 4 runs (28 atoms): from 13 s (4×4×4 k-mesh, light settings) to 22 s (4×4×4 k-mesh, spin-polarised, light settings) on 4 vCPUs (AMD EPYC), summing to 74 s.", "r²SCAN single point (28 atoms, 6×6×6 k-mesh): 12 s on 16 vCPUs (AMD EPYC).", "r²SCAN relaxation (28 atoms, 5×5×5 k-mesh, 5 steps): 14 s on 16 vCPUs (AMD EPYC).", "r²SCAN single point with band energies (28 atoms, 5×5×5 k-mesh, bands at 29 k-points): 20 s on 16 vCPUs (AMD EPYC).", "Together these used 17 vCPU-minutes."]}}